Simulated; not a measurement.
{"formula": "La3Ni4Ge4", "space_group": "Immm", "property": "phonon spectrum", "method": {"name": "harmonic phonons by finite displacements in r²SCAN", "program": "The DFT code for the forces and phonopy 4.13 for the interpolation, with our own scripts for the force constants and sums", "known_error": "In our tests on crystals that r²SCAN makes metals without moments, the entropy at 298 K was typically 2% from the measured one and at worst 13% too low (13 crystals), the highest optical frequency at Γ, without any longitudinal shift, typically 4% and at worst 14% (14), and the zone's boundary wasn't tested."}, "notes": ["The force constants are from frozen waves at 12 distinct wavevectors, on a superlattice that is at least 11 Å across. The softest waves were calculated again with more k-points.", "The electrons are smeared by 0.15 eV, which weakens any anomaly that comes from the Fermi surface.", "The sums over the modes are given whether or not the crystal survives to each temperature, and leave out anharmonicity, thermal expansion and the electrons' part.", "The k-points can move a metal's low modes far: in our tests a denser mesh raised one by half in one metal, and made a large imaginary one real in another.", "An instability that the Fermi surface causes between the calculated wavevectors could be missed, as could a weak one to a uniform strain.", "The Debye temperature is that of a Debye spectrum with the same mean frequency, and can lie far from the usual one, which rests on the sound waves.", "The dispersion's lines are in the reciprocal axes of the conventional cell, and run from Γ up to the wave that doubles the primitive cell.", "Wavevectors q are in the reciprocal axes of the conventional cell."], "structure": {"cell": {"a": 4.232, "b": 4.197, "c": 23.947}, "sites": [["La", "2a", 0, 0, 0], ["La", "4j", 0.5, 0, 0.3489], ["Ni", "4i", 0, 0, 0.2483], ["Ni", "4j", 0.5, 0, 0.0998], ["Ge", "4i", 0, 0, 0.4461], ["Ge", "4j", 0.5, 0, 0.2005]], "relaxed_in": "r²SCAN", "starting_structure": "a calculated one from the Open Quantum Materials Database"}, "values": {"has_imaginary_modes": false, "highest_frequency_cm-1": 254, "optical_frequencies_at_gamma_cm-1": [43, 43, 49, 64, 81, 86, 96, 98, 100, 103, 104, 118, 119, 125, 125, 126, 136, 141, 148, 158, 192, 201, 206, 206, 219, 220, 222, 223, 251, 254], "frequencies_at_zone_boundary_cm-1": {"q = (0, 0, 1)": [16, 26, 30, 34, 56, 62, 63, 65, 81, 94, 95, 97, 107, 107, 110, 118, 120, 123, 129, 133, 138, 158, 171, 177, 206, 207, 208, 213, 220, 222, 224, 252, 254], "q = (1/2, 0, 1/2)": [47, 48, 61, 72, 76, 87, 88, 88, 88, 91, 93, 98, 100, 101, 104, 104, 122, 134, 135, 137, 142, 152, 165, 181, 199, 199, 204, 204, 208, 217, 218, 247, 251], "q = (0, 1/2, 1/2)": [53, 55, 70, 72, 82, 82, 83, 88, 89, 95, 107, 111, 111, 115, 119, 121, 121, 128, 131, 142, 148, 158, 180, 189, 190, 199, 206, 218, 218, 218, 228, 229, 229], "q = (1/2, 1/2, 0)": [70, 78, 78, 85, 87, 89, 91, 94, 98, 100, 103, 104, 107, 124, 127, 130, 137, 143, 152, 154, 158, 159, 173, 177, 178, 204, 204, 204, 208, 213, 226, 229, 229]}, "dispersion_cm-1": {"(ζ, 0, 0)": {"ζ = 0": [0, 0, 0, 43, 43, 49, 64, 81, 86, 96, 98, 100, 103, 104, 118, 119, 125, 125, 126, 136, 141, 148, 158, 192, 201, 207, 207, 219, 220, 222, 223, 251, 254], "ζ = 1/2": [47, 48, 60, 73, 75, 87, 87, 89, 90, 91, 92, 98, 100, 101, 104, 104, 122, 134, 136, 136, 142, 151, 165, 181, 199, 199, 203, 203, 208, 217, 218, 247, 251], "ζ = 1": [16, 26, 30, 34, 56, 62, 63, 65, 81, 94, 95, 97, 107, 107, 110, 118, 120, 123, 129, 133, 138, 158, 171, 177, 206, 207, 208, 213, 220, 222, 224, 252, 254]}, "(0, ζ, 0)": {"ζ = 0": [0, 0, 0, 43, 43, 49, 64, 81, 86, 96, 98, 100, 103, 104, 118, 119, 125, 125, 126, 136, 141, 148, 158, 192, 201, 207, 207, 219, 220, 222, 223, 251, 254], "ζ = 1/2": [54, 54, 69, 74, 79, 82, 87, 87, 88, 95, 107, 111, 111, 115, 119, 121, 121, 128, 130, 143, 148, 158, 180, 189, 190, 199, 205, 218, 218, 218, 228, 229, 229], "ζ = 1": [16, 26, 30, 34, 56, 62, 63, 65, 81, 94, 95, 97, 107, 107, 110, 118, 120, 123, 129, 133, 138, 158, 171, 177, 206, 207, 208, 213, 220, 222, 224, 252, 254]}, "(0, 0, ζ)": {"ζ = 0": [0, 0, 0, 43, 43, 49, 64, 81, 86, 96, 98, 100, 103, 104, 118, 119, 125, 125, 126, 136, 141, 148, 158, 192, 201, 207, 207, 219, 220, 222, 223, 251, 254], "ζ = 1/2": [9, 16, 33, 34, 44, 52, 64, 81, 86, 90, 98, 98, 105, 107, 114, 119, 124, 125, 128, 129, 140, 158, 160, 186, 204, 206, 207, 216, 220, 222, 224, 252, 254], "ζ = 1": [16, 26, 30, 34, 56, 62, 63, 65, 81, 94, 95, 97, 107, 107, 110, 118, 120, 123, 129, 133, 138, 158, 171, 177, 206, 207, 208, 213, 220, 222, 224, 252, 254]}}, "density_of_states": {"bin_width_cm-1": 20, "percent_of_modes": [0, 1, 6, 9, 16, 14, 12, 9, 3, 6, 14, 5, 4]}, "mean_frequency_cm-1": 138, "mean_frequency_by_element_cm-1": {"La": 99, "Ni": 143, "Ge": 161}, "debye_temperature_of_the_mean_frequency_K": 264, "widest_gap_cm-1": 0, "zero_point_energy_meV_per_atom": 25.6, "vibrational_free_energy_meV_per_atom": {"50 K": 25, "100 K": 20, "200 K": -3, "298 K": -37, "600 K": -186, "1000 K": -443}, "vibrational_entropy_J_per_K_mol_atoms": {"50 K": 4.8, "100 K": 14.4, "200 K": 28.8, "298 K": 38.1, "600 K": 55.2, "1000 K": 67.8}, "isochoric_heat_capacity_J_per_K_mol_atoms": {"50 K": 9.5, "100 K": 17.9, "200 K": 22.8, "298 K": 23.9, "600 K": 24.7, "1000 K": 24.8}, "isochoric_specific_heat_at_298_K_J_per_g_K": 0.279, "mean_on_site_force_constant_N_per_m": {"La": 88, "Ni": 82, "Ge": 125}, "rms_displacement_along_one_axis_at_298_K_Å": {"La": 0.089, "Ni": 0.11, "Ge": 0.091}, "rms_displacement_along_one_axis_at_0_K_Å": {"La": 0.037, "Ni": 0.05, "Ge": 0.042}, "rms_displacement_by_axis_at_298_K_Å": {"La": {"a": 0.086, "b": 0.089, "c": 0.091}, "Ni": {"a": 0.122, "b": 0.114, "c": 0.091}, "Ge": {"a": 0.097, "b": 0.089, "c": 0.088}}}, "ground_state": {"method": "r²SCAN", "program": "dft", "energy_above_hull_meV_per_atom": 0, "magnetic_order": "none"}, "notes_on_the_results": {"notes": ["The zone's boundary is listed only where a wave doubles the cell. The softest mode there has 36% of its kinetic energy on Ge, 35% on Ni and 29% on La, and moves the atoms mostly along b.", "The spectrum has no gap wider than 6 cm⁻¹."]}, "run_times": {"this_property": ["r²SCAN single point, 117 runs: from 18 s (11 atoms, 1,024 k-points) to 8.8 min (44 atoms, 144 k-points) on 16 vCPUs, summing to 6.3 h.", "phonopy, phonon spectrum and thermal properties from given force constants (11 atoms): 3 s on 4 vCPUs (Intel Xeon).", "phonopy, phonon density of states from given force constants (11 atoms): 2 s on 4 vCPUs (Intel Xeon).", "phonopy, phonon dispersion from given force constants (11 atoms): 2 s on 4 vCPUs (Intel Xeon).", "Together these used 101 vCPU-hours."]}}